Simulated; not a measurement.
{"formula": "LaCe3Ti4O12", "space_group": "Pm", "property": "electric field gradients and quadrupole couplings", "method": {"name": "r²SCAN+U (U = 1 eV on Ce and 1.4 eV on Ti)", "program": "dft", "known_error": "In our tests on 74 crystals, none a known magnet or with a U, 83 quadrupole couplings lay typically 10% from the measured ones, but small ones can be far off, and in four salts with nearly degenerate d orbitals Fe's Mössbauer splittings were mostly 1.6 to 3 times too large."}, "notes": ["The gradients are for atoms at rest. Vzz is the tensor's principal value of largest size. A coupling is the size of eQVzz/h, for the isotope's tabulated quadrupole moment Q (Stone, IAEA, INDC(NDS)-0833, 2021). A site's number counts its element's sites in the structure's order.", "Spin–orbit coupling is left out, which can move the gradients at and beside Ce. In our tests it moved some heavy elements' by next to nothing, and Bi's in Bi₂Se₃ by over half.", "The gradients are those of the magnetic state, whose order, uneven filling of the orbitals or slight distortion can give a site a gradient or an asymmetry that the structure's symmetry forbids. Where it makes a site's atoms differ, the largest is given. An NQR line leaves out the hyperfine field of that order, which would split it.", "The remaining notes are on the crystal's structure and ground state.", "In our tests on oxides, the gap in r²SCAN with a U missed measured ones by 0.5 eV on average, and was about as often too wide as too narrow.", "r²SCAN+U can choose the wrong magnetic order, or give one to a crystal that really has none."], "caution": "Some of these results are doubtful; see the notes after them.", "structure": {"cell": {"a": 5.584, "b": 7.857, "c": 5.703, "beta": 89.98}, "sites": [["La", "1a", 0.0021, 0, -0.0031], ["Ce", "1a", 0.4785, 0, 0.4958], ["Ce", "1b", 0.5028, 0.5, 0.6031], ["Ce", "1b", 0.9792, 0.5, 0.1052], ["Ti", "2c", 0.4905, 0.2508, 0.0496], ["Ti", "2c", 0.9906, 0.2504, 0.5499], ["O", "1a", 0.5778, 0, 0.0656], ["O", "1a", 0.8981, 0, 0.5635], ["O", "1b", 0.0831, 0.5, 0.5341], ["O", "1b", 0.3989, 0.5, 0.0329], ["O", "2c", 0.1964, 0.2078, 0.2498], ["O", "2c", 0.2859, 0.205, 0.7488], ["O", "2c", 0.6967, 0.2953, 0.3497], ["O", "2c", 0.7857, 0.2948, 0.8513]], "relaxed_in": "r²SCAN+U (U = 1 eV on Ce and 1.4 eV on Ti)", "starting_structure": "a guess, made by putting other elements into another crystal's structure, and relaxing or resizing it with learned potentials"}, "values": {"sites": {"La": {"Vzz_1e21_V_per_m2": -9.87, "asymmetry": 0.78, "Vzz_axis": "at 48° to its shortest bond (to O)", "isotope": "139La", "quadrupole_coupling_size_MHz": 49.1, "highest_NQR_line_MHz": 9.85}, "Ce1": {"Vzz_1e21_V_per_m2": null}, "Ce2": {"Vzz_1e21_V_per_m2": null}, "Ce3": {"Vzz_1e21_V_per_m2": null}, "Ti1": {"Vzz_1e21_V_per_m2": 6.25, "asymmetry": 0.76, "isotope": "49Ti", "quadrupole_coupling_size_MHz": 37.4, "highest_NQR_line_MHz": 7.52}, "Ti2": {"Vzz_1e21_V_per_m2": 6.53, "asymmetry": 0.58, "isotope": "49Ti", "quadrupole_coupling_size_MHz": 39.0, "highest_NQR_line_MHz": 8.06}, "O1": {"Vzz_1e21_V_per_m2": -1.25, "asymmetry": 0.65, "isotope": "17O", "quadrupole_coupling_size_MHz": 0.772, "highest_NQR_line_MHz": 0.216}, "O2": {"Vzz_1e21_V_per_m2": -1.1, "asymmetry": 0.58, "isotope": "17O", "quadrupole_coupling_size_MHz": 0.679, "highest_NQR_line_MHz": 0.193}, "O3": {"Vzz_1e21_V_per_m2": -1.29, "asymmetry": 0.29, "isotope": "17O", "quadrupole_coupling_size_MHz": 0.796, "highest_NQR_line_MHz": 0.235}, "O4": {"Vzz_1e21_V_per_m2": -1.2, "asymmetry": 0.6, "isotope": "17O", "quadrupole_coupling_size_MHz": 0.74, "highest_NQR_line_MHz": 0.209}, "O5": {"Vzz_1e21_V_per_m2": -1.63, "asymmetry": 0.49, "isotope": "17O", "quadrupole_coupling_size_MHz": 1.01, "highest_NQR_line_MHz": 0.29}, "O6": {"Vzz_1e21_V_per_m2": -1.43, "asymmetry": 0.82, "isotope": "17O", "quadrupole_coupling_size_MHz": 0.888, "highest_NQR_line_MHz": 0.242}, "O7": {"Vzz_1e21_V_per_m2": -1.46, "asymmetry": 0.7, "isotope": "17O", "quadrupole_coupling_size_MHz": 0.902, "highest_NQR_line_MHz": 0.251}, "O8": {"Vzz_1e21_V_per_m2": -1.42, "asymmetry": 0.73, "isotope": "17O", "quadrupole_coupling_size_MHz": 0.88, "highest_NQR_line_MHz": 0.243}}}, "ground_state": {"method": "r²SCAN+U", "program": "dft", "energy_above_hull_meV_per_atom": 3, "magnetic_order": "ferromagnetic", "kind_of_order_is_decided_in_this_method": false}, "notes_on_the_results": {"notes": ["In 10²¹ V/m², Vzz comes out as −9.02 (asymmetry 0.63) at Ce1, −8.9 (asymmetry 0.61) at Ce2 and −8.56 (asymmetry 0.73) at Ce3. That isn't given as a value, since the f shell may be partly filled, and this calculation can't be relied on for which of its orbitals are filled.", "Where the asymmetry is near 1, Vzz's sign and axis say little.", "The remaining notes are on the crystal's structure and ground state.", "The magnetic order is undecided, since the lowest states are too close to rank with confidence.", "The electrons with a U may settle in several states, and this is the lowest that a search found in this cell."]}, "run_times": {"this_property": ["r²SCAN+U single point with electric field gradients (20 atoms, 192 k-points, spin-polarised): 3.9 min on 16 vCPUs (Intel Xeon)."]}}